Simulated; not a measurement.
{"formula": "CdZnTe2", "space_group": "R3m", "property": "pair of antisites", "of": {"defect": "Cd and Zn on each other's sites", "charge": 0}, "method": {"name": "r²SCAN+rVV10 supercell, relaxed in a fixed cell", "program": "dft", "known_error": "It wasn't checked against measurement; in our tests larger cells changed it by up to 0.52 eV, and may change it by more where the two atoms aren't neighbours or leave their sites."}, "notes": ["Two nearby atoms of unlike elements, from among Cd, Te and Zn, were exchanged in a supercell of 64 atoms that repeats every 12.6 Å, and all atoms were relaxed in the fixed cell.", "Only the neutral defect was calculated, though in a crystal with a gap a charged one may cost less.", "An element's sites are numbered in the order in which the structure lists them.", "The values leave out spin–orbit coupling.", "The remaining notes are on the crystal's structure and ground state.", "The gap in r²SCAN+rVV10 is typically 20 to 30% too narrow, by our tests.", "With spin–orbit coupling a gap in r²SCAN+rVV10 is usually too narrow, so it needn't be nearer the real one than the gap without."], "caution": "Some of these results are doubtful; see the notes after them.", "values": {"energy_to_exchange_two_nearby_atoms_eV": -0.18}, "structure": {"cell": {"a": 4.446, "c": 21.933}, "sites": [["Cd", "3a", 0, 0, 0], ["Zn", "3a", 0, 0, 0.4977], ["Te", "3a", 0, 0, 0.128], ["Te", "3a", 0, 0, 0.6176]], "relaxed_in": "r²SCAN+rVV10", "starting_structure": "a calculated one from the Alexandria database"}, "ground_state": {"method": "r²SCAN+rVV10", "program": "dft", "energy_above_hull_meV_per_atom": 21, "magnetic_order": "none"}, "notes_on_the_results": {"notes": ["The cheapest pair is Cd–Zn (4.43 Å), whose exchange takes −0.18 eV. Since that is below zero, the crystal is lower with some atoms exchanged than in this order.", "The mean distance to the atoms that were nearest to each site goes from 2.79 to 2.63 Å with Zn on Cd's site (4 Te) and from 2.67 to 2.83 Å with Cd on Zn's site (4 Te).", "The crystal's gap in r²SCAN+rVV10 is 1.24 eV, and the swap leaves no level deep in it, and no free electrons or holes.", "A learned potential (PET-OMat) gave DFT its first guesses, and found no other low minimum by pushing the atoms around this pair, leaving aside any in which it goes back. Also relaxed: Cd–Zn (4.51 Å), at the same energy. Further pairs were relaxed only with that potential, which puts Te2–Zn (2.63 Å), Cd–Te2 (2.78 Å), Te1–Zn (2.69 Å) and Cd–Te1 (2.81 Å) higher, though it can misrank them.", "The remaining notes are on the crystal's structure and ground state.", "Another structure of this formula, one from the Materials Project in space group I-42d, lies 18 meV per atom below the crystal."]}, "run_times": {"this_property": ["The learned potential PET-OMat, relaxations of a supercell with an antisite pair (64 atoms, 6 defect positions): 30 s on 16 vCPUs (AMD EPYC).", "r²SCAN+rVV10 relaxation in a fixed cell, 3 runs (64 atoms, 4 k-points): from 35 s (4 steps) to 42 s (2 steps) on 16 vCPUs (Intel Xeon), summing to 1.9 min.", "r²SCAN+rVV10 single point, 6 runs (64 atoms): from 44 s (4 k-points, spin-polarised) to 3.2 min (3×3×3 k-mesh) on 16 vCPUs (Intel Xeon), summing to 9.6 min.", "r²SCAN+rVV10 single point, 2 runs (4 atoms): 6 s (64 k-points) and 11 s (432 k-points) on 4 vCPUs (Intel Xeon).", "Together these used 3.2 vCPU-hours.", "Its runs, timed or not, include those on the perfect crystal."]}}